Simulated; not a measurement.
{"formula": "In2O(PO4)", "space_group": "P-1", "property": "point defect", "of": {"defect": "interstitial H"}, "method": {"name": "DD-RSH-CAM supercell at one k-point, with the atoms held where r²SCAN left them after a search in PBEsol, and corrected for its size", "program": "VASP 6.6.1, with our DFT code for the band gap and the permittivities, and pydefect 0.10.1 for the correction", "known_error": "This sort of defect wasn't checked systematically, but donors' levels deeper than 0.1 eV were 0.4 eV from measured ones on average, and anion vacancies' 0.2 eV."}, "notes": ["Charges from +1 to −1 were calculated, in a supercell of 80 atoms whose images lie 10.5 Å apart. There, at one mean-value k-point, away from Γ, VASP relaxed 15 defect structures with PBEsol, and then, with r²SCAN, the best at each charge that the defect held. A relaxation stops, often at its first step in the second functional, once it is predicted to gain under 4 meV more in the first or 8 meV in the second, and that gain is counted. One that runs out of steps may have up to 50 meV left. The size correction (after Kumagai and Oba) uses a static permittivity of 11.3 to 13.2 by axis.", "VASP then ran DD-RSH-CAM on four of the defect's structures and on the perfect cell, with the atoms held. Those are the states that were stable in r²SCAN or might become so, and the hybrid hasn't tested any other charge. The valence-band top is the perfect cell's highest level, moved by r²SCAN's step from its k-point to the true top, and the gap of 4.3 eV is DD-RSH-CAM's by our DFT code. DD-RSH-CAM's share of exact exchange falls from 100% at short range to 25% at long range, which is the inverse of the crystal's electronic permittivity, and is half way between at 0.3 Å.", "Only its likeliest places were calculated, so a lower one may have been missed. Only the nearest neighbours are listed, so longer bonds may be left out.", "In our tests on nine oxides of Zn, Cd or main-group metals, DD-RSH-CAM's gap was always wider than the measured one, by 0.7 eV on average. So this gap may be too wide, and levels may lie nearer one edge or both than is given.", "The remaining notes are on the crystal's structure and ground state.", "The gap in r²SCAN is typically 20 to 30% too narrow, by our tests."], "caution": "Some of these results are doubtful; see the notes after them.", "values": {"host_band_gap_eV": 4.31, "stable_charges": [1, 0, -1], "further_charges_may_be_stable": true, "transition_levels": [{"charges": "+1/0", "above_valence_band_eV": 3.57, "below_conduction_band_eV": 0.74}, {"charges": "0/-1", "above_valence_band_eV": 3.97, "below_conduction_band_eV": 0.34}]}, "structure": {"cell": {"a": 5.259, "b": 6.368, "c": 6.832, "alpha": 107.64, "beta": 109.26, "gamma": 95.76}, "sites": [["In", "2i", 0.0693, 0.2878, 0.0127], ["In", "2i", 0.3332, 0.8689, 0.7297], ["P", "2i", 0.334, 0.3195, 0.6042], ["O", "2i", 0.1014, 0.3064, 0.3896], ["O", "2i", 0.2085, 0.1752, 0.7112], ["O", "2i", 0.2559, 0.9865, 0.0359], ["O", "2i", 0.4216, 0.7674, 0.4375], ["O", "2i", 0.4434, 0.5639, 0.7749]], "relaxed_in": "r²SCAN", "starting_structure": "a measured one from the Crystallography Open Database"}, "ground_state": {"method": "r²SCAN", "program": "our DFT code", "energy_above_hull_meV_per_atom": 0, "magnetic_order": "none"}, "notes_on_the_results": {"notes": ["As the Fermi level rises through the gap, the defect's charge goes from +1 to 0, then −1. (+1/0) lies 3.57 eV above the valence-band top and 0.74 eV below the conduction-band bottom. (0/−1) lies 3.97 eV above the valence-band top and 0.34 eV below the conduction-band bottom.", "Counting from the valence-band top, the study from r²SCAN's energies, in HSE06's gap of 3.3 eV, has (+1/0) at 2.79 eV. That puts (+1/0) 0.55 eV below HSE06's conduction-band bottom. That study's energy at a charge of 0 isn't plain r²SCAN's, whose self-interaction tends to spread a carrier. The trapped electron's energy is taken from its orbital, as calculated in the same structure without that carrier. Not all of that study's levels are settled.", "At a charge of +1, it has 1 O at 1.00 Å. At a charge of 0, with one unpaired electron and 57% of the atoms' spin on two In, it has 2 In at 1.78 Å. At a charge of −1, it has 1 In at 1.69 Å, and one O atom has moved 0.9 Å away from it.", "With self-interaction taken out, the study in r²SCAN traps an electron 0.55 eV from the conduction-band bottom, at a charge of 0. Methods can differ by half an eV or more on such a carrier, even on one structure.", "No starting structure put a second electron into the first one's distortion, so a state with two may lie lower than any here, which would deepen its level or add one."]}, "run_times": {"this_property": ["Our DFT code, r²SCAN DFPT permittivity and Born charges with their ground state (16 atoms, 80 k-points, further k-points of its own for the field's response): 23 s on 16 vCPUs (AMD EPYC).", "Our DFT code, RPA@r²SCAN dielectric matrix at one q-point with its ground state (16 atoms, 4 k-points, 837 empty bands, 150 eV screening cutoff): 21 s on 16 vCPUs (AMD EPYC).", "Our DFT code, DD-RSH-CAM single point (16 atoms, 48 k-points): 88 s on 16 vCPUs (AMD EPYC).", "Our DFT code, DD-RSH-CAM's screened stand-in single point with band energies (16 atoms, 48 k-points, bands at 2 k-points): 2.3 min on 16 vCPUs (AMD EPYC).", "Our DFT code, r²SCAN single point (16 atoms, 48 k-points): 12 s on 4 vCPUs (AMD EPYC).", "Our DFT code, HSE06 single point with band energies (16 atoms, 48 k-points, bands at 2 k-points): 2.2 min on 16 vCPUs (AMD EPYC).", "Our DFT code, r²SCAN single point with band energies (16 atoms, 120 k-points, bands at 4 k-points): 8 s on 16 vCPUs (AMD EPYC).", "Our DFT code, r²SCAN DFPT Γ-point phonons, permittivity and Born charges with their ground state (16 atoms, 80 k-points, further k-points of its own for the field's response): 50 s on 16 vCPUs (AMD EPYC).", "pydefect, finite-size charge corrections, 21 runs: 2 to 5 s each on 4 vCPUs, summing to 53 s.", "Its runs, timed or not, include those on the perfect crystal, and the semilocal search for the defect's structures."]}}